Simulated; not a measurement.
{"formula": "Cu0.5Ag0.5InTe2", "space_group": "I-42d", "property": "random alloy", "of": {"alloy": "Cu1-xAgxInTe2", "x": 0.5}, "method": {"name": "r²SCAN+rVV10 on a special quasirandom cell of 80 atoms, at 0 K and without the entropy of mixing; the gap is HSE06's without spin–orbit coupling, self-consistent on one k-point, plus what a dense mesh adds in the end members, and with degenerate band edges averaged", "program": "The DFT code, and icet 4.0 for the arrangement", "known_error": "In our tests on 14 alloys of tetrahedral semiconductors, the gap (with spin–orbit coupling, where that was calculated) was on average 0.2 eV narrower than the measured one (mostly at low temperature); outside the nitrides the bowing was on average 0.1 eV off, and usually too small; and six alloys' interaction parameters lay on average 0.03 eV from those fitted to phase diagrams, usually above."}, "notes": ["The gap with spin–orbit coupling is HSE06's, less the 0.18 eV that the coupling takes from the end members' gaps in r²SCAN+rVV10, in proportion.", "The distances are means over each shared site's 4 nearest atoms.", "The formation energy is relative to fcc Ag, fcc Cu, fcc In and trigonal Te."], "values": {"band_gap_eV": 1.0, "band_gap_with_spin_orbit_eV": 0.82, "gap_type": "direct", "valence_top_at": "Γ", "conduction_bottom_at": "Γ", "bowing_at_this_x_eV": 0.05, "end_members_gaps_in_this_structure_eV": {"CuInTe2": 1.02, "AgInTe2": 0.99}, "mixing_energy_meV_per_atom": 4.3, "interaction_parameter_eV_per_shared_site": 0.068, "formation_energy_eV_per_atom": -0.325, "density_g_per_cm3": 5.99, "volume_Å3_per_atom": 31.57, "volume_above_vegards_law_percent": -0.1, "mean_nearest_neighbour_distances_Å": {"Cu–Te": 2.58, "Ag–Te": 2.76}}, "structure": {"cell": {"a": 6.319, "c": 12.649}, "sites": [[{"Cu": 0.5, "Ag": 0.5}, "4a", 0, 0, 0], ["In", "4b", 0, 0, 0.5], ["Te", "8d", 0.2306, 0.25, 0.125]], "relaxed_in": "r²SCAN+rVV10", "starting_structure": "one between the relaxed CuInTe2 and AgInTe2, both begun in the structure of CuInTe2, which is a measured one from the Crystallography Open Database"}, "ground_state": {"method": "r²SCAN+rVV10", "program": "dft", "energy_above_hull_meV_per_atom": 4}, "notes_on_the_results": {"notes": ["The structure is the supercell's average, in CuInTe2's symmetry, and the atoms lie up to 0.19 Å from its sites. A learned potential took the relaxation's first steps, and DFT finished it.", "Another structure of this formula, one from the Materials Project in space group I-4, lies 1 meV per atom below the crystal, which counts as a tie, and has nearly the same volume."]}, "run_times": {"this_property": ["r²SCAN+rVV10 single point, 4 runs (8 atoms): from 10 s (75 k-points) to 15 s (6×6×6 k-mesh) on 4 vCPUs (AMD EPYC), summing to 52 s.", "r²SCAN+rVV10 relaxation (8 atoms, 75 k-points, 5 steps): 15 s on 4 vCPUs (AMD EPYC).", "r²SCAN+rVV10 single point with band energies, 2 runs (8 atoms, 5×5×5 k-mesh): 13 s (bands at 3 k-points) and 25 s (bands at 61 k-points) on 4 vCPUs (AMD EPYC).", "r²SCAN+rVV10+SOC single point with band energies, 2 runs (8 atoms, 75 k-points): 14 s (bands at 9 k-points) and 21 s (with a search for the band edges over many further k-points) on 16 vCPUs.", "The learned potential PET-MAD, first guess at the structure, which DFT may not use (8 atoms): 9 s on 4 vCPUs (AMD EPYC).", "r²SCAN+rVV10 single point, 7 runs (8 atoms): from 13 s (147 k-points) to 21 s (80 k-points) on 4 vCPUs (Intel Xeon), summing to 1.9 min.", "r²SCAN+rVV10 relaxation, 2 runs (8 atoms): 12 s (36 k-points, 4 steps) and 17 s (75 k-points, 6 steps) on 4 vCPUs (Intel Xeon).", "r²SCAN+rVV10 relaxation (80 atoms, 2×2×2 k-mesh, 5 steps): 2.0 min on 16 vCPUs (Intel Xeon).", "r²SCAN+rVV10 single point with band energies, 2 runs: 5 s (8 atoms, 5×5×5 k-mesh, bands at 61 k-points) and 14 s (80 atoms, 1 k-point, bands at 1 k-point) on 16 vCPUs (AMD EPYC).", "r²SCAN+rVV10 single point with band energies, 3 runs (8 atoms): from 8 s (10 k-points, bands at 2 k-points) to 11 s (5×5×5 k-mesh, bands at 3 k-points) on 4 vCPUs (Intel Xeon), summing to 28 s.", "The learned potential PET-MAD, relaxations of the shaken end members, with the choice of their supercell (80 atoms): 46 s on 4 vCPUs (AMD EPYC).", "HSE06 single point with band energies, 4 runs (8 atoms, bands at 2 k-points): from 11 s (10 k-points) to 38 s (75 k-points) on 16 vCPUs, summing to 79 s.", "icet and the learned potential PET-MAD, search for a special quasirandom structure, and its relaxation to start DFT from (80 atoms): 50 s on 4 vCPUs (AMD EPYC).", "r²SCAN+rVV10+SOC single point with band energies, 2 runs (8 atoms, 10 k-points, bands at 2 k-points): 23 to 25 s each on 4 vCPUs (Intel Xeon).", "HSE06 single point with unfolded bands (80 atoms, 1 k-point, bands at 1 k-point): 25 min on 32 vCPUs (Intel Xeon).", "Together these used 15 vCPU-hours.", "Of these, the runs added for a random alloy's supercell (methods run: r²SCAN+rVV10, a learned potential, HSE06, r²SCAN+rVV10+SOC) used 15 vCPU-hours.", "A calculation may also rest on runs that weren't added for it.", "Its runs, timed or not, include those on its pure end members."]}}